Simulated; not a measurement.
{"fragment": "H2O2", "formula": "H2O2", "covered_by": "CH2CHCHCH2*, 2 in the cell, or 1.8 a nm²", "face": "Mo(110)", "about": "Part of a network of reactions for the thermal atomic layer deposition of Mo on itself. The slab was cut from the crystal at rev-vdW-DF2's lattice (a = 3.149 Å), and is 6.7 Å thick, with its lowest 50% of atoms held. In rev-vdW-DF2's tests of this slab with Cl, CO and an adatom, a finer k-mesh than the energies' moved an energy of adsorption by up to 0.03 eV (1.5%), a wider cell (where the site was the same) by 0.02 eV (0.8%), and more held layers by 0.02 eV (0.9%), where the percentages are of those energies' mean size. ", "method": "Plane-wave PAW DFT in our DFT code. rev-vdW-DF2 made the structures and vibrations, from starts that learned potentials proposed, and r²SCAN+rVV10, optB88-vdW and RPBE are single points on those structures. optB88-vdW is close kin to rev-vdW-DF2, so their agreement shows little. RPBE has no dispersion, so it binds large fragments too weakly, to the slab and to each other. A star marks what is adsorbed. Energies are electronic, with no zero-point energy unless they say so. PET-MAD ran with D3 dispersion. The slab is Mo64, with its lowest 32 atoms held, in a cell of 1.12 nm² by 22.5 Å, with a dipole correction. Its k-mesh is 2×2 shifted for structures and 3×3 for energies, which are extrapolated from a Gaussian smearing of 0.2 eV. Each energy had a search for lower electronic states. rev-vdW-DF2's also tested for a magnet, and the other methods have spin only where it found one. In a bond or a structure the slab's atoms are marked (s) and the layer's (l), and z is from the slab's highest atom under the layer alone. Atoms count as bonded within 1.22 times the sum of their covalent radii plus 0.1 Å, and hollows of different stacking aren't told apart. The layer's copies are spectators, and whatever the equation names is added to them. Every structure has that same count, which stay whole on the slab but are arranged anew, and its energy is taken against the layer alone, as its own search arranged it, which needn't be the lowest way. What is added can squeeze the spectators into the rest of a small cell, which can cost more than on a wide face at this coverage. Only a metal atom that is added, bare or in a complex, may bond to spectators, and not if one of its ligands is their like. Any other bond to one counts as another species, and so as another step. Whether such a layer would form, or last at a process's temperature, isn't tested here.", "the_layer_alone_in_rev-vdW-DF2": {"copies_by_their_bonds": {"C to 2 Mo (×4); H to 1 Mo": 1, "C to 1 Mo; C to 2 Mo (×2); C to 3 Mo; H to 1 Mo (×2)": 1}}, "known_errors": ["Against 9 binding energies of H, O and small molecules on Ru, Rh and Ir, derived from measurements, the mean absolute error was 0.33 eV (29% of the mean size) in rev-vdW-DF2, 0.49 (43%) in r²SCAN+rVV10, 0.33 (29%) in optB88-vdW and 0.29 (25%) in RPBE. In rev-vdW-DF2, all of them were too strong. RPBE's error is mostly that of NH₃ and two alkanes, which it binds too weakly or not at all. In rev-vdW-DF2, 7 differences between them of over 0.2 eV (0.61 on average) were 25% off, and 100% had the right sign. So rev-vdW-DF2 missed our pass mark (0.2 eV and 25%, with differences under 50% off and 85% right in sign). Trends between faces are barely tested. No measured case had a halogen, a precursor or a large ligand, or was on Mo or a compound.", "That check is of clean faces. Among spectators only two values were checked, water's binding among O on Ru and CO's barrier to burning among O on Rh (with 0.44 of a layer, against the measured 0.5), and the mean absolute error was 0.18 eV (20% of the mean size) in rev-vdW-DF2, 0.33 (37%) in r²SCAN+rVV10, 0.18 (21%) in optB88-vdW and 0.27 (30%) in RPBE. These are too few for a pass.", "A lower arrangement may exist. A fragment that is no step's reactant has seldom had such a start.", "Of 161 random states and tops on covered faces, a search twice as long from another seed found one lower by over 0.1 eV for 29 (18%), by 1.12 eV at most, and only a higher one for 25. It found one for 1 of the 2 that had none.", "In 14 random cases with no spin in the narrower cells, VASP's r²SCAN+rVV10 gave the saddles' heights over their two ends within 0.008 eV of this program's on average (1.0% of their mean size), and 0.04 eV at worst."], "search": "The learned potential PET-MAD relaxed 72 starts, and then 32 changes to the lowest. Some were set aside, as it broke up (37 starts). Another learned potential relaxed the lowest again. DFT relaxed 5 of the proposed structures.", "outcome": "No minimum was found in which it and the layer both stay whole, with no bond between them that would count as another species. In rev-vdW-DF2 the lowest of the starts that broke gave 2 OH*.", "run_times": ["a search for a fragment's layers with the learned potential PET-MAD (114 atoms): 840 s on 16 vCPUs (AMD EPYC).", "anneals by molecular dynamics, and relaxations with a learned potential, and not DFT (84 atoms): 120 s on one shared H100.", "relaxations with a learned potential, and not DFT, 2 runs (84 to 88 atoms): 2 s each on one shared H100.", "rev-vdW-DF2 relaxation of a slab in our DFT code, 9 runs (84 to 88 atoms): 75 to 505 s each on 16 vCPUs (AMD EPYC, Intel Xeon).", "rev-vdW-DF2 single point on a slab in our DFT code, with a search for lower electronic states, 3 runs (84 atoms): 33 to 390 s each on 16 vCPUs (AMD EPYC).", "a search for a fragment's poses with the learned potential PET-MAD (68 atoms): 184 s on 16 vCPUs (AMD EPYC).", "a search for a fragment's poses among spectators with the learned potential PET-MAD (88 atoms): 635 s on 16 vCPUs (Intel Xeon).", "r²SCAN+rVV10 single point on a slab in our DFT code, with a search for lower electronic states (84 atoms): 206 s on 16 vCPUs (AMD EPYC).", "optB88-vdW single point on a slab in our DFT code, with a search for lower electronic states (84 atoms): 70 s on 16 vCPUs (AMD EPYC).", "RPBE single point on a slab in our DFT code, with a search for lower electronic states (84 atoms): 57 s on 16 vCPUs (AMD EPYC)."]}